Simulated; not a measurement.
{"title": "The residual resistivity of amorphous Ru65Mo35", "composition, at.%": {"Ru": 65.0, "Mo": 35.0}, "series": ["The residual resistivity of amorphous Mo–Ru"], "method": "The Kubo–Greenwood formula, summed by our own script on the levels and velocities of plane-wave PAW DFT in VASP 6.6.1, in r²SCAN, PBEsol and LDA, all on structures that PBEsol relaxed at 400 eV on 2×2×2 k-points. Each method has one self-consistent run on each cell, on 8 other inequivalent k-points, at 400 eV, with a Gaussian smearing of 0.1 eV and the PBE PAW datasets Mo and Ru. The runs have no spin, and no moments were tried. A periodic cell conducts perfectly by itself, so each one's conductivity, as a mean over directions, was summed with an added scattering rate η of 0.1 to 0.5 eV (a Lorentzian's half width), and fitted to 1/(ρ + aη) + cη. The result is the cells' mean ρ, and the extrapolation is our own. The atoms are at rest, so it leaves out phonons, as well as grain boundaries, surfaces, spin–orbit coupling and localisation beyond the cell.", "structures found by": "Three glasses of 140 atoms in a cube were quenched on the learned potential PET-MAD-XS, which has no spin, with every mass set to 40 u. Each random packing was held at 4200 K for 4 ps, cooled to 1260 K at a fixed volume, in 20 ps, and then further at zero pressure. The learned potential PET-MAD relaxed its atoms, and PBEsol then relaxed those and its volume. That is a far faster quench than any real one, and a deposited film may be less dense, differently ordered, partly crystalline or of several phases.", "our tests": "We haven't tested the size of the glass's cell, or the speed of its quench.", "lab check": "This method missed its lab check on glasses. r²SCAN (or PBEsol, for one with moments) was off by a factor of 1.5 on average, where our limit for passing is 1.35, against the measured resistivities of 14 amorphous alloys of transition metals with Si, Al or N. It was too low for 12 of them, and sevenfold too low for the richest in Si. It also put two of Ti with Si in the wrong order, among three pairs that differ only in composition. All were of two elements, only one had N, and none had Cu, Ru, Rh, Ir, B, C, O or two transition metals.", "results": {"r²SCAN": {"the residual resistivity, in µΩ·cm": 101, "the same from each cell alone, µΩ·cm": [102, 96.7, 104], "the same from η of 0.2 to 0.6 eV, µΩ·cm": 101, "states at the Fermi level, per eV and atom": 0.86}, "PBEsol": {"the residual resistivity, in µΩ·cm": 97.8, "the same from each cell alone, µΩ·cm": [98.6, 94.2, 101], "the same from η of 0.2 to 0.6 eV, µΩ·cm": 97.6, "states at the Fermi level, per eV and atom": 0.92}, "LDA": {"the residual resistivity, in µΩ·cm": 96.7, "the same from each cell alone, µΩ·cm": [97.6, 93.1, 99.4], "the same from η of 0.2 to 0.6 eV, µΩ·cm": 96.5, "states at the Fermi level, per eV and atom": 0.92}}, "the methods' range, as % of their mean": 4, "each element's rough share of the states at the Fermi level within the atoms' spheres, in r²SCAN, %": {"Ru": 69, "Mo": 31}, "the relaxed cells, in PBEsol": {"density, g/cm³": 11.5, "shortest and typical distance from an atom of the first element to the nearest of the second, Å": {"Mo–Mo": [2.45, 2.67], "Mo–Ru": [2.36, 2.52], "Ru–Ru": [2.38, 2.54]}}, "the first cell": {"vectors, Å": [[12.62, 0.0, 0.0], [0.0, 12.62, 0.0], [0.0, 0.0, 12.62]], "atoms, Å": [["Mo", 7.63, 4.35, 10.33], ["Mo", 4.26, 11.11, 11.29], ["Mo", 11.19, 10.19, 1.28], ["Mo", 7.68, 0.38, 7.77], ["Mo", 6.94, 8.47, 5.95], ["Mo", 8.38, 12.19, 2.54], ["Mo", 8.96, 6.83, 9.93], ["Mo", 2.34, 3.12, 11.05], ["Mo", 10.23, 5.55, 7.92], ["Mo", 3.06, 5.02, 12.54], ["Mo", 5.28, 1.27, 7.24], ["Mo", 11.93, 11.02, 7.21], ["Mo", 11.81, 8.0, 7.24], ["Mo", 0.48, 1.18, 11.69], ["Mo", 7.13, 11.53, 10.59], ["Mo", 12.61, 10.84, 11.93], ["Mo", 9.87, 1.57, 4.03], ["Mo", 0.57, 1.04, 3.14], ["Mo", 0.98, 7.36, 5.37], ["Mo", 6.93, 1.28, 4.82], ["Mo", 6.78, 4.45, 1.69], ["Mo", 11.42, 12.38, 4.97], ["Mo", 5.64, 6.23, 6.53], ["Mo", 1.63, 7.61, 8.93], ["Mo", 11.81, 6.89, 9.88], ["Mo", 10.5, 7.73, 4.69], ["Mo", 11.36, 2.24, 9.95], ["Mo", 1.95, 9.08, 11.36], ["Mo", 5.31, 5.48, 9.38], ["Mo", 4.91, 3.24, 10.84], ["Mo", 10.26, 1.16, 7.12], ["Mo", 3.89, 0.83, 9.66], ["Mo", 12.02, 2.77, 5.31], ["Mo", 12.37, 3.91, 11.99], ["Mo", 11.98, 12.47, 9.45], ["Mo", 9.19, 3.32, 6.21], ["Mo", 3.96, 11.48, 1.27], ["Mo", 2.9, 11.69, 3.49], ["Mo", 2.8, 3.99, 2.9], ["Mo", 6.65, 7.12, 11.19], ["Mo", 5.5, 0.83, 12.13], ["Mo", 3.38, 8.74, 2.79], ["Mo", 4.02, 3.46, 5.92], ["Mo", 12.02, 6.07, 3.07], ["Mo", 6.48, 1.55, 2.06], ["Mo", 8.6, 5.69, 5.39], ["Mo", 3.5, 11.28, 6.59], ["Mo", 10.67, 0.17, 12.23], ["Mo", 8.98, 5.87, 2.35], ["Ru", 10.07, 10.41, 3.67], ["Ru", 0.07, 1.09, 7.18], ["Ru", 1.72, 9.97, 1.24], ["Ru", 4.01, 5.57, 4.57], ["Ru", 1.66, 2.68, 0.99], ["Ru", 1.04, 6.4, 11.36], ["Ru", 6.61, 3.74, 5.86], ["Ru", 0.44, 4.21, 9.63], ["Ru", 6.56, 11.64, 0.86], ["Ru", 5.54, 5.27, 12.22], ["Ru", 3.11, 0.95, 12.34], ["Ru", 10.39, 4.18, 3.88], ["Ru", 7.61, 10.06, 8.03], ["Ru", 3.45, 1.38, 2.49], ["Ru", 11.76, 1.97, 1.09], ["Ru", 2.01, 2.23, 4.76], ["Ru", 9.48, 9.76, 6.11], ["Ru", 2.81, 1.15, 7.04], ["Ru", 3.49, 7.86, 5.8], ["Ru", 7.65, 5.25, 7.87], ["Ru", 1.28, 12.45, 1.11], ["Ru", 7.48, 10.32, 4.25], ["Ru", 10.27, 9.04, 8.75], ["Ru", 8.65, 5.27, 12.43], ["Ru", 0.22, 11.02, 3.2], ["Ru", 11.52, 3.5, 7.73], ["Ru", 1.98, 9.73, 4.71], ["Ru", 1.92, 11.82, 10.63], ["Ru", 1.24, 4.84, 5.08], ["Ru", 8.92, 7.54, 7.21], ["Ru", 8.96, 10.79, 12.53], ["Ru", 10.88, 12.57, 2.28], ["Ru", 1.58, 11.82, 8.17], ["Ru", 9.03, 2.09, 1.66], ["Ru", 9.72, 2.75, 11.88], ["Ru", 1.47, 1.66, 9.25], ["Ru", 9.01, 2.94, 8.84], ["Ru", 5.73, 12.02, 3.31], ["Ru", 8.85, 7.8, 0.05], ["Ru", 6.79, 7.59, 8.57], ["Ru", 11.42, 5.59, 5.7], ["Ru", 4.3, 0.84, 4.89], ["Ru", 8.78, 12.25, 5.39], ["Ru", 5.49, 9.21, 10.08], ["Ru", 6.71, 7.19, 1.58], ["Ru", 10.8, 8.66, 11.33], ["Ru", 10.68, 4.22, 1.32], ["Ru", 6.16, 3.28, 8.31], ["Ru", 11.15, 6.22, 12.51], ["Ru", 2.12, 6.52, 3.19], ["Ru", 7.11, 2.97, 12.38], ["Ru", 8.33, 9.52, 1.94], ["Ru", 5.14, 9.51, 7.38], ["Ru", 8.28, 9.27, 10.45], ["Ru", 10.41, 4.73, 10.35], ["Ru", 3.17, 9.98, 9.1], ["Ru", 3.59, 3.28, 8.53], ["Ru", 3.0, 5.52, 7.02], ["Ru", 4.29, 9.08, 0.14], ["Ru", 8.16, 0.68, 12.23], ["Ru", 4.51, 3.07, 0.9], ["Ru", 6.79, 1.49, 9.97], ["Ru", 0.11, 9.81, 9.47], ["Ru", 2.72, 5.38, 9.65], ["Ru", 2.47, 7.37, 0.72], ["Ru", 0.21, 3.53, 3.01], ["Ru", 7.99, 3.39, 3.7], ["Ru", 3.84, 7.19, 11.02], ["Ru", 1.5, 9.4, 7.14], ["Ru", 12.04, 9.63, 5.19], ["Ru", 0.02, 8.07, 0.5], ["Ru", 6.19, 11.66, 6.11], ["Ru", 5.7, 9.64, 2.28], ["Ru", 6.56, 5.57, 3.93], ["Ru", 10.46, 7.97, 2.12], ["Ru", 1.38, 3.35, 7.15], ["Ru", 5.24, 3.16, 3.61], ["Ru", 4.41, 5.97, 2.01], ["Ru", 10.35, 10.92, 10.47], ["Ru", 4.1, 7.49, 8.38], ["Ru", 9.66, 11.5, 8.12], ["Ru", 6.74, 9.31, 12.5], ["Ru", 9.28, 0.65, 9.97], ["Ru", 5.44, 11.66, 8.73], ["Ru", 5.35, 7.69, 4.01], ["Ru", 1.33, 12.27, 5.43], ["Ru", 4.73, 10.04, 4.73], ["Ru", 0.8, 5.37, 1.19], ["Ru", 8.05, 7.8, 3.79], ["Ru", 0.48, 5.71, 7.61], ["Ru", 0.39, 8.47, 3.01]]}, "run_times": ["melting and quenching, on the learned potential PET-MAD-XS, 3 runs (140 atoms): 629 to 666 s each on 4 vCPUs (Intel Xeon).", "relaxations with the learned potential PET-MAD, and not DFT, 3 runs (140 atoms): 29 to 32 s each on 4 vCPUs (AMD EPYC).", "PBEsol relaxation, in VASP, 7 runs (140 atoms): 419 to 3,117 s each on 32 vCPUs (AMD EPYC, Intel Xeon).", "r²SCAN single point with optical matrix elements, in VASP, 3 runs (140 atoms): 1,148 to 1,561 s each on 32 vCPUs (AMD EPYC, Intel Xeon).", "PBEsol single point with optical matrix elements, in VASP, 3 runs (140 atoms): 1,098 to 1,298 s each on 32 vCPUs (Intel Xeon).", "LDA single point with optical matrix elements, in VASP, 3 runs (140 atoms): 1,319 to 1,696 s each on 32 vCPUs (AMD EPYC)."]}